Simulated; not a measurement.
{"formula": "Bi2Se3", "space_group": "R-3m", "property": "a dopant's or impurity's charge states, levels and formation energy", "of": {"defect": "Rh on Bi's site"}, "series": ["Guests on Bi's site in Bi2Se3 (R-3m)", "Rh on Bi's site in different crystals"], "results": {"r²SCAN+rVV10": {"method": {"name": "r²SCAN+rVV10 supercell at one k-point, searched from several starting structures in PBEsol, corrected for its size, and set against HSE06's band edges, with the energies of the states that are stable or nearly so from a larger supercell of 95 atoms at four k-points", "program": "VASP 6.6.1 for the supercells and the alignment of the band edges, and our DFT code for the host's permittivities, gap in HSE06 and competing phases, with our own scripts for the search, the relaxations and the size correction", "known_error": "As it's run here, against 33 measured levels of 4d and 5d metals on a site (21 in Si or Ge), this method was 0.18 eV off on average, or 14% of the gap (35% at worst), and mostly too high, where guessing mid-gap is 26% off. Any that it didn't find in the gap (5) count as at its edge. That passed our mark. For impurities of all sorts it missed our pass mark in Ge, since it lacked over a fifth of the levels and it often mistook the change from one guest to another: 29 levels were 24% of the gap off on average, and mostly too high. The tests of the method as it's run here weren't blind: the calculation, and our rules for which values count, were refined after results on those cases had been seen, though nothing was fitted to them. Formation energies were checked only for 8 interstitial 3d metals in Si, and were 0.43 eV (16%) from measured ones on average, and mostly too low.", "formation_energies": "They are VASP's, all lowered by 0.01 eV, which is our DFT code's difference from it on single points at a charge of 0, each with its own elements. That is because VASP's PAW files here are lighter."}, "values": {"host_band_gap_in_HSE06_eV": 0.81, "stable_charges": [0], "transition_levels": [], "formation_energy_with_fermi_level_at_valence_band_top_eV": {"+2": 1.44, "+1": 1.26, "0": 0.99}, "formation_energy_with_fermi_level_in_mid_gap_eV": 0.99, "growth_for_these_energies": {"favours_the_defect": "most", "chemical_potentials_from_elements_at_0_K_eV": {"Rh": -0.63, "Bi": -0.39}, "in_equilibrium_with": ["solid BiRhSe from the Materials Project", "solid RhSe₂ from the Materials Project"]}}, "bader_charges": {"method": "Bader's partition of r²SCAN+rVV10's density in our DFT code, on VASP's structures and spins, in units of e. They are usually much smaller than formal charges.", "by_the_cell's_charge": {"0": {"guest": 0.4, "atom_that_it_replaces": 1.11, "nearest_neighbours": [{"element": "Se", "count": 6, "mean_charge": -0.64, "in_the_perfect_crystal": -0.78}]}}}, "second_code": {"method": "Our DFT code repeated the stable states in r²SCAN+rVV10 as single points on VASP's structures and spins, with its own PAW files and its own energies of the elements. It then searched each for a lower electronic state, with the spin free and the atoms held. The structures, the band edges, any change in a larger supercell and any hydrogen-like estimate are taken from the first calculation, so those aren't checked.", "formation_energy_from_the_elements_in_mid_gap": {"VASP_eV": 0.76, "dft_eV": 0.75, "difference_as_percent": -1.3}, "search_by_charge": {"0": "It found no state more than 0.05 eV lower."}}}, "HSE06": {"method": {"name": "HSE06 supercell at one k-point, with the atoms relaxed from where r²SCAN+rVV10 left them after a search in PBEsol, and corrected for its size, with r²SCAN+rVV10's changes of energy in a larger supercell of 95 atoms at four k-points", "program": "Our DFT code, after the semilocal runs in VASP 6.6.1, with our own scripts for the search, the relaxations and the size correction", "known_error": "As it's run here, against 33 measured levels of 4d and 5d metals on a site (21 in Si or Ge), this method was 0.12 eV off on average, or 10% of the gap (32% at worst), and mostly too high, where guessing mid-gap is 26% off. Any that it didn't find in the gap (6) count as at its edge. That passed our mark. For impurities of all sorts it missed our pass mark in Ge, since it lacked over a fifth of the levels and it often mistook the change from one guest to another: 30 levels were 24% of the gap off on average, and mostly too high. The tests of the method as it's run here weren't blind: the calculation, and our rules for which values count, were refined after results on those cases had been seen, though nothing was fitted to them."}, "values": {"host_band_gap_eV": 0.84, "stable_charges": [0], "transition_levels": []}}, "DD-RSH-CAM": {"method": {"name": "DD-RSH-CAM supercell at one k-point, with the atoms relaxed from where r²SCAN+rVV10 left them after a search in PBEsol, and corrected for its size, with r²SCAN+rVV10's changes of energy in a larger supercell of 95 atoms at four k-points", "program": "Our DFT code, after the semilocal runs in VASP 6.6.1, with our own scripts for the search, the relaxations and the size correction", "known_error": "As it's run here, against 31 measured levels of 4d and 5d metals on a site (21 in Si or Ge), this method was 0.17 eV off on average, or 13% of the gap (32% at worst), and mostly too high, where guessing mid-gap is 25% off. Any that it didn't find in the gap (6) count as at its edge. That passed our mark. It gave no value for 2 more. For impurities of all sorts it missed our pass mark in Ge, since it lacked over a fifth of the levels and it often mistook the change from one guest to another: 30 levels were 23% of the gap off on average, and mostly too high. The tests of the method as it's run here weren't blind: the calculation, and our rules for which values count, were refined after results on those cases had been seen, though nothing was fitted to them."}, "values": {"host_band_gap_eV": 0.75, "stable_charges": [0], "transition_levels": []}}}, "formation_energy_from_the_elements_in_mid_gap": {"about": "The guest comes from its element at 0 K, and any atom that it replaces returns to its own, so no compound limits their chemical potentials. The Fermi level is in the middle of HSE06's gap, and each method has its own lowest charge there. The elements have r²SCAN's structures and magnetic orders in each method, but for weak moments and moves worth under 0.05 eV, and any change that r²SCAN found in a larger supercell is added in each. Unless it's noted otherwise, the r²SCAN and rev-vdW-DF2 values are VASP's, shifted by our DFT code's difference from it on single points in r²SCAN. The HSE06 value comes from the same code and supercells as its levels, with no dispersion forces. The rev-vdW-DF2 value comes from single points in VASP on r²SCAN's structures and spins, at each charge within 0.5 eV of the lowest in r²SCAN. HSE06's and rev-vdW-DF2's formation energies haven't been checked against measurements. HSE06's value rests on elemental Rh, and a hybrid is poorly suited to a metal with partly filled d bands.", "r²SCAN+rVV10": {"program": "VASP, shifted towards our DFT code", "charge": 0, "energy_eV": 0.75}, "HSE06": {"program": "our DFT code", "charge": 0, "energy_eV": 0.06, "by_charge_with_fermi_level_at_valence_band_top_eV": {"0": 0.06}}, "rev-vdW-DF2": {"program": "VASP, shifted towards our DFT code", "charge": 0, "energy_eV": 0.77}, "agreement": {"on_the_sign": "too near zero to tell", "spread_eV": 0.71, "spread_as_percent_of_the_mean_size": 135}}, "explaining_quantities": {"about": "These are for the first supercell, and the charges that came out stable, except those whose energy is only an estimate. Each functional relaxes from the last one's structure, and stops once it's predicted to gain under 8 meV more (16 in r²SCAN, after its first step), so distances may be a few hundredths of an Å off its own minimum, or still the last one's. One k-point can split bonds that should be equal, by as much as 6% for a soft centre in a narrow gap, and so a splitting of that size doesn't show a real distortion. A guest's move off its site may be false too. Orbitals are Kohn–Sham ones at the supercell's one k-point, which misses the band edges, and count from that functional's own valence-band top with no correction for the cell's charge, so they aren't transition levels. The nearest atoms needn't all be bonded.", "host_band_edges_on_r²SCAN+rVV10's_structure_with_the_mean_potentials_aligned": {"r²SCAN+rVV10": {"valence_band_top_eV": 0.0, "conduction_band_bottom_eV": 0.59}, "HSE06": {"valence_band_top_eV": -0.17, "conduction_band_bottom_eV": 0.64}}, "host_static_permittivity_in_r²SCAN_principal_values": [14.5, 81.7, 81.7], "r²SCAN+rVV10": {"moments_and_shares": "within VASP's atomic spheres", "nearest_atoms_of_the_replaced_atom_Å": {"Se": [2.84, 2.85, 2.86, 3.07, 3.07, 3.07]}, "by_charge": {"0": {"nearest_atoms_Å": {"Se": [2.52, 2.52, 2.53, 2.6, 2.6, 2.6]}, "guest_off_its_site_Å": 0.33, "largest_move_of_a_host_atom_Å": 0.53, "the_cell's_moment_μB": 0, "highest_filled_orbital": {"eV": -0.17, "percent_on_the_guest": 22}, "lowest_empty_orbital": {"eV": 0.99, "percent_on_the_guest": 19}}}}, "HSE06": {"moments_and_shares": "Hirshfeld's and Voronoi's, in our DFT code", "nearest_atoms_of_the_replaced_atom_Å": {"Se": [2.84, 2.84, 2.85, 3.06, 3.06, 3.07]}, "by_charge": {"0": {"nearest_atoms_Å": {"Se": [2.51, 2.51, 2.52, 2.57, 2.58, 2.58]}, "guest_off_its_site_Å": 0.34, "largest_move_of_a_host_atom_Å": 0.53, "the_cell's_moment_μB": 0, "highest_filled_orbital": {"eV": -0.22, "percent_on_the_guest": 6}, "lowest_empty_orbital": {"eV": 1.31, "percent_on_the_guest": 6}}}}, "DD-RSH-CAM": {"moments_and_shares": "Hirshfeld's and Voronoi's, in our DFT code", "nearest_atoms_of_the_replaced_atom_Å": {"Se": [2.84, 2.84, 2.85, 3.07, 3.07, 3.07]}, "by_charge": {"0": {"nearest_atoms_Å": {"Se": [2.52, 2.52, 2.52, 2.58, 2.58, 2.58]}, "guest_off_its_site_Å": 0.35, "largest_move_of_a_host_atom_Å": 0.54, "the_cell's_moment_μB": 0, "highest_filled_orbital": {"eV": -0.28, "percent_on_the_guest": 3}, "lowest_empty_orbital": {"eV": 1.22, "percent_on_the_guest": 6}}}}}, "structure": {"host": {"relaxed_in": "r²SCAN+rVV10", "relaxed_by": "our DFT code", "cell": {"a": 4.145, "c": 29.28}, "sites": [["Bi", "6c", 0, 0, 0.3994], ["Se", "3a", 0, 0, 0], ["Se", "6c", 0, 0, 0.2143]], "starting_structure": "a measured one from the Crystallography Open Database"}, "defect_in_r²SCAN+rVV10": {"supercell_vectors_Å": [[-10.362, 3.589, 0.0], [-4.145, -4.786, -9.76], [-6.217, -5.982, 9.76]], "the_16_nearest_atoms_from_the_guest_by_charge_Å": {"0": [["Se", 1.71, -1.0, 1.57], ["Se", -0.01, 1.98, 1.56], ["Se", -1.72, -0.99, 1.57], ["Se", -1.85, 1.07, -1.47], ["Se", 1.85, 1.08, -1.47], ["Se", 0.01, -2.15, -1.46], ["Bi", 2.04, 3.52, 0.32], ["Bi", 4.08, -0.01, 0.32], ["Bi", -2.06, 3.51, 0.32], ["Bi", -2.04, -3.54, 0.33], ["Bi", -4.09, 0.0, 0.33], ["Bi", 2.05, -3.55, 0.33], ["Bi", 2.06, -1.22, -3.51], ["Bi", -2.08, -1.21, -3.52], ["Bi", 0.0, 2.4, -3.55], ["Se", -0.02, 4.78, -1.61]]}}}, "notes": {"on all the methods": ["Charges from +4 to −2 were calculated, in a supercell of 50 atoms whose images lie 11.0 Å apart. There, at one mean-value k-point, away from Γ, VASP relaxed 76 defect structures with PBEsol, and then, with r²SCAN+rVV10, the best at each charge that the defect held. A relaxation stops, often at its first step in the second functional, once it is predicted to gain under 4 meV more in the first or 8 meV in the second (16 after its first step), and that gain is counted. One that runs out of steps may have up to 50 meV left. The size correction (after Kumagai and Oba) uses a static permittivity of 15 to 82 by axis. Of the structures in PBEsol, 32 began from random distortions, at charges of +3, +2, +1 and 0. Where PBEsol left other forms near the best there, the lowest few were relaxed in r²SCAN+rVV10 too. That stage found no clearly lower state that is counted.", "An electron that might trap itself beside it wasn't sought.", "Only the nearest neighbours are listed, so longer bonds may be left out.", "Every value leaves out spin–orbit coupling, which in r²SCAN+rVV10 narrows the host's gap by 0.55 eV (91%).", "The host was relaxed with its symmetry kept. On a coarser k-mesh that both codes took, VASP's gap with the supercell's PAW files differs from our DFT code's in HSE06 by +0.001 eV (+0.1%), and in DD-RSH-CAM by +0.022 eV (+3.0%).", "DD-RSH-CAM's share of exact exchange comes from the electronic permittivity in r²SCAN, and wasn't made self-consistent. Fitted to the screening in the random-phase approximation on r²SCAN's bands, its inverse range is 1.19 Å⁻¹.", "Spin–orbit coupling closes the host's gap in r²SCAN, or nearly does, and may invert its bands, so that gap's change may understate how far the edges move.", "The search can still miss a lower structure. In 91 settled defects of a random sample, twelve further random starting structures at each charge that they held lowered the least energy at some Fermi level by over 0.1 eV in 11, in r²SCAN's first supercell. The median of those falls was 0.4 eV (17% of the gap), and the largest 1.9 eV. Counting unstable charges too, 27 of 424 states fell by over 0.1 eV. This record's values include no such further random structures.", "To scale any error here, 0.1 eV is 12% of this crystal's gap in HSE06. The tests and other runs of ours that the methods' notes cite mostly used earlier builds of the programs."], "on r²SCAN+rVV10": ["Aligned by the mean electrostatic potential, HSE06's valence-band top lies 0.17 eV below r²SCAN+rVV10's, and its conduction-band bottom 0.05 eV above r²SCAN+rVV10's, whose gap is 0.59 eV with the supercell's settings. Unless it is said below, a deep level stays put while those edges move, so its depth changes by that edge's shift.", "With r²SCAN+rVV10, VASP also relaxed the states that are stable or nearly so in a larger supercell, of 95 atoms whose images lie 14.3 Å apart, and corrected them likewise. That changed their energies by +0.33 eV at +2, +0.23 eV at +1 and +0.12 eV at 0. In that cell they and the perfect crystal were last relaxed with four k-points in place of one, which by itself changed their energies by up to 0.19 eV, except that a state with a trapped or a widely spread carrier kept one, and takes that change from a state without it. The results include those changes, while the structures are the first cell's. Any other charge takes the change of the nearest one that was repeated. Counting from the valence-band top, the first cell alone gave no level in the gap. A still larger cell might move the formation energy by up to as much again, either way.", "The defect is neutral at every Fermi level, with no level in the gap. No positive state was found to be stable in the gap (though the crossing (+1/0) lies only 0.27 eV inside the valence band).", "At a charge of 0, it has 6 Se at 2.52 to 2.60 Å, where Bi had 6 Se at 2.85 to 3.08 Å, and lies 0.3 Å off the site.", "At a charge of +2 it or the atoms near it can rearrange, but the best such structure that was found misses being stable by 0.45 eV where it comes nearest: it has 6 Se at 2.49 to 2.62 Å, where Bi had 6 Se at 2.85 to 3.08 Å, and lies 0.4 Å off the site, and 2 Se atoms have moved 0.9 Å towards the defect's site, and two Se have formed a bond of 2.35 Å.", "Where Rh has a partly filled d or f shell, its levels are less sure, since r²SCAN misplaces such a shell.", "At a charge of +4, +3 and +1, where it isn't stable, the last carriers may be the band's own, which only so small a cell holds near the defect.", "The chemical potentials rest on energies at 0 K in r²SCAN+rVV10, by our DFT code, of the elements, the host and any competing phases, each relaxed within its symmetry and searched for lower magnetic states in small cells. Those phases were picked from lists of known and predicted crystals by earlier calculations and learned potentials' estimates, so one may have been missed. Unmeasured cells that seem to be only the host with a little of the guest weren't counted."], "on HSE06": ["Our DFT code then relaxed the perfect cell and six of the defect's structures in HSE06, on the same lattice but without dispersion forces. The perfect cell's atoms moved by up to 0.03 Å, which gained 0.04 eV, and the defect's structures were given the same moves beforehand. The valence-band top and the gap of 0.84 eV are HSE06's by our DFT code for the crystal's own cell, whose atoms were relaxed likewise, but on a k-mesh and with its symmetry kept. That widened the gap by 0.03 eV.", "At each structure's end our DFT code searched for a lower electronic state, with the net spin free. The atoms were held in that search, so it can miss a state that is lower only once they have moved. For the states that count it found none more than 0.03 eV lower.", "With r²SCAN+rVV10, VASP also relaxed the states that are stable or nearly so in a larger supercell, of 95 atoms whose images lie 14.3 Å apart, and corrected them likewise. That changed their energies by +0.33 eV at +2, +0.23 eV at +1 and +0.12 eV at 0. In that cell they and the perfect crystal were last relaxed with four k-points in place of one, which by itself changed their energies by up to 0.19 eV, except that a state with a trapped or a widely spread carrier kept one, and takes that change from a state without it. HSE06 wasn't run in that cell, and its energies at those charges are given the same changes. Any other charge takes the change of the nearest one that was repeated.", "The defect is neutral at every Fermi level, with no level found in the gap. No positive state was found to be stable in the gap (though the crossing (+2/0) lies only 0.05 eV inside the valence band). No negative state was found to be stable in the gap.", "Counting from the valence-band top, the study from r²SCAN+rVV10's energies, in HSE06's gap of 0.81 eV on r²SCAN's structure, has no level in the gap.", "At a charge of 0, it has 6 Se at 2.51 to 2.58 Å, where Bi had 6 Se at 2.84 to 3.07 Å, and lies 0.3 Å off the site.", "At a charge of +2 it can rearrange, but the best such structure that was found misses being stable by 0.09 eV where it comes nearest: it has 6 Se at 2.48 to 2.60 Å, where Bi had 6 Se at 2.84 to 3.07 Å, and lies 0.4 Å off the site, and 2 Se atoms have moved 0.9 to 1.0 Å towards the defect's site, and two Se have formed a bond of 2.32 Å.", "The defect's own relaxation in HSE06 gained 0.03 eV at +4, 0.03 eV at +3, 0.03 eV at +2, 0.02 eV at +1 and 0.02 eV at 0.", "Where Rh has a partly filled d or f shell, its levels are less sure, since its starting structures and spins come from semilocal functionals, and a hybrid too can misplace such a shell."], "on DD-RSH-CAM": ["Our DFT code then relaxed the perfect cell and six of the defect's structures in DD-RSH-CAM, on the same lattice but without dispersion forces. The perfect cell's atoms moved by up to 0.01 Å, which gained 0.01 eV, and the defect's structures were given the same moves beforehand. The valence-band top and the gap of 0.75 eV are DD-RSH-CAM's by our DFT code for the crystal's own cell, whose atoms were relaxed likewise, but on a k-mesh and with its symmetry kept. That widened the gap by 0.02 eV. DD-RSH-CAM's share of exact exchange falls from 100% at short range to 6% at long range, which is the inverse of the crystal's electronic permittivity, and is half way between at 0.4 Å.", "At each structure's end our DFT code searched for a lower electronic state, with the net spin free. The atoms were held in that search, so it can miss a state that is lower only once they have moved. For the states that count it found none more than 0.03 eV lower.", "With r²SCAN+rVV10, VASP also relaxed the states that are stable or nearly so in a larger supercell, of 95 atoms whose images lie 14.3 Å apart, and corrected them likewise. That changed their energies by +0.33 eV at +2, +0.23 eV at +1 and +0.12 eV at 0. In that cell they and the perfect crystal were last relaxed with four k-points in place of one, which by itself changed their energies by up to 0.19 eV, except that a state with a trapped or a widely spread carrier kept one, and takes that change from a state without it. DD-RSH-CAM wasn't run in that cell, and its energies at those charges are given the same changes. Any other charge takes the change of the nearest one that was repeated.", "The defect is neutral at every Fermi level, with no level found in the gap. No positive state was found to be stable in the gap (though the crossing (+2/0) lies only 0.15 eV inside the valence band). No negative state was found to be stable in the gap.", "Counting from the valence-band top, the study from r²SCAN+rVV10's energies, in HSE06's gap of 0.8 eV, has no level in the gap.", "At a charge of 0, it has 6 Se at 2.52 to 2.58 Å, where Bi had 6 Se at 2.85 to 3.08 Å, and lies 0.3 Å off the site.", "At a charge of +2 it can rearrange, but the best such structure that was found misses being stable by 0.29 eV where it comes nearest: it has 6 Se at 2.48 to 2.61 Å, where Bi had 6 Se at 2.85 to 3.08 Å, and lies 0.4 Å off the site, and 2 Se atoms have moved 0.9 to 1.0 Å towards the defect's site, and two Se have formed a bond of 2.32 Å.", "In DD-RSH-CAM some of the charge is in a band at a charge of +4 and +1, so those are left out.", "The defect's own relaxation in DD-RSH-CAM gained 0.03 eV at +3, 0.03 eV at +2 and 0.02 eV at 0.", "Where Rh has a partly filled d or f shell, its levels are less sure, since its starting structures and spins come from semilocal functionals, and a hybrid too can misplace such a shell."]}, "run_times": ["HSE06 single point, with a search for lower states, in our DFT code (50 atoms): 304 s on 8 vCPUs (AMD EPYC).", "HSE06 relaxation, with a search for lower states, in our DFT code, 7 runs (50 atoms): 530 to 5,752 s each on 8 vCPUs (Intel Xeon).", "HSE06 band edges of the host in our DFT code, 2 runs (5 atoms): 11 to 29 s each on 16 vCPUs (AMD EPYC, Intel Xeon).", "HSE06 relaxation of the host's own cell in our DFT code (5 atoms): 45 s on 8 vCPUs (Intel Xeon).", "DD-RSH-CAM single point, with a search for lower states, in our DFT code (50 atoms): 331 s on 8 vCPUs (AMD EPYC).", "DD-RSH-CAM relaxation, with a search for lower states, in our DFT code, 7 runs (50 atoms): 327 to 5,009 s each on 8 vCPUs (AMD EPYC, Intel Xeon).", "DD-RSH-CAM band edges of the host in our DFT code, 2 runs (5 atoms): 11 to 12 s each on 16 vCPUs (AMD EPYC).", "DD-RSH-CAM relaxation of the host's own cell in our DFT code (5 atoms): 32 s on 8 vCPUs (AMD EPYC).", "HSE06 single point of a reference in our DFT code, 2 runs (1 to 2 atoms): 16 to 48 s each on 8 vCPUs (AMD EPYC, Intel Xeon).", "r²SCAN+rVV10 single point, with a search for lower states, in our DFT code, 2 runs (50 atoms): 88 to 154 s each on 8 vCPUs (AMD EPYC, Intel Xeon).", "r²SCAN+rVV10 single point of a reference in our DFT code, 2 runs (1 to 2 atoms): 3 to 14 s each on 8 vCPUs (AMD EPYC, Intel Xeon)."]}